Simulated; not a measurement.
{"formula": "Cu2ZnSnSeS3", "space_group": "P1", "property": "Bader charges", "method": {"name": "r²SCAN, with Bader's analysis of the density", "program": "our DFT code", "known_error": "In our tests on over 100 crystals, our DFT code's and VASP's mean charges of an element differed by 0.01 e in the median, and by about 0.3 e at most, in perchlorates, where our DFT code's match a calculation with all the electrons."}, "notes": ["A Bader charge is not an oxidation state: in a salt it's usually smaller, and in an alloy it also counts how the atoms share the space.", "Our own script averages the atoms' charges, and gives any maximum of the density on a bond between two like atoms of a non-metal or metalloid to those atoms.", "The values leave out spin–orbit coupling.", "The remaining notes are on the crystal's structure and ground state.", "r²SCAN puts Cu's and Ag's filled d levels too high, so such a compound's gap is typically 0.6 to 1.1 eV too narrow, and can close."], "values": {"mean_charges_e": {"Cu": 0.51, "Zn": 0.91, "Sn": 1.45, "Se": -0.72, "S": -0.88}, "mean_basin_volumes_Å3": {"Cu": 14.3, "Zn": 13.5, "Sn": 19.4, "Se": 28.5, "S": 24.9}}, "structure": {"cell": {"a": 5.485, "b": 5.48, "c": 6.722, "alpha": 114.15, "beta": 114.22, "gamma": 89.86}, "sites": [["Cu", "1a", 0, 0, 0], ["Cu", "1a", 0.2061, 0.736, 0.4712], ["Zn", "1a", 0.4731, 0.5181, 0.9918], ["Sn", "1a", 0.731, 0.2603, 0.4846], ["Se", "1a", 0.5978, 0.1153, 0.7469], ["S", "1a", 0.1144, 0.6498, 0.7428], ["S", "1a", 0.3363, 0.3845, 0.2276], ["S", "1a", 0.8603, 0.8704, 0.2273]], "relaxed_in": "r²SCAN", "starting_structure": "a calculated one from the Materials Project"}, "ground_state": {"method": "r²SCAN", "program": "our DFT code", "energy_above_hull_meV_per_atom": 13, "magnetic_order": "none"}, "run_times": {"this_property": ["Our DFT code, r²SCAN single point with Bader charges (8 atoms, 294 k-points): 10 s on 16 vCPUs (AMD EPYC)."]}}